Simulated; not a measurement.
{"formula": "SrCoF4", "space_group": "Ama2", "property": "altermagnetism and spin splitting", "method": {"name": "r²SCAN+U (U = 2.3 eV on Co)", "program": "dft", "known_error": "Its classing of a given order agreed with a second analysis for all 137 antiferromagnets in our tests, so it is as sure as the calculated order and structure."}, "notes": ["The remaining notes are on the crystal's structure and ground state.", "In our tests on five chlorides and bromides, the gap in r²SCAN with a U was up to 1.5 eV too narrow. We have tested no fluoride, whose gap may be several eV too narrow.", "r²SCAN+U can choose the wrong magnetic order, or give one to a crystal that really has none.", "With a U, an order of the d orbitals can distort a crystal far more than it really does."], "caution": "The crystal's structure or ground state is in some doubt; see the notes after the results.", "structure": {"cell": {"a": 5.553, "b": 14.945, "c": 4.109}, "sites": [["Sr", "4b", 0.25, 0.1683, 0], ["Co", "4b", 0.25, 0.4072, 0.0091], ["F", "4a", 0, 0, 0.5327], ["F", "4b", 0.25, 0.3926, 0.5112], ["F", "8c", 0.0064, 0.1899, 0.5018]], "relaxed_in": "r²SCAN+U (U = 2.3 eV on Co)", "starting_structure": "a calculated one from the Alexandria database"}, "values": {"is_altermagnet": false, "largest_spin_moment_within_a_sphere_μB": 2.6, "best_other_order_less_best_altermagnet_meV_per_magnetic_atom": -14}, "ground_state": {"method": "r²SCAN+U", "program": "dft", "energy_above_hull_meV_per_atom": 70, "magnetic_order": "antiferromagnetic"}, "notes_on_the_results": {"notes": ["In the calculated order, spins are opposed in all of the Co–Co pairs at 3.92 Å and in all at 4.11 Å. The real crystal's pattern can be another.", "It isn't an altermagnet, since a translation takes one spin's atoms to the other's, which makes the two spins' bands the same at every k-point. Of the orders that were searched, the best altermagnet lies 14 meV per Co higher. That compares the best order of each sort on the structure and k-points of the search's rougher runs, and so leaves out what each gains by relaxing.", "The remaining notes are on the crystal's structure and ground state.", "The crystal's relaxation began in space group Cmcm with 12 atoms in the primitive cell, and didn't keep that symmetry.", "Another structure of this formula, one built by analogy with a form of BaCoF₄, in space group Cmc2_1, lies 42 meV per atom below the crystal."]}}